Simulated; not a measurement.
{"formula": "CeSi", "space_group": "Pnma", "property": "a calculation that gave no result", "of": "relaxed structure and ground state", "method": {"name": "r²SCAN", "program": "VASP 6.6.1", "in_general": "The crystal is relaxed with density functional theory in VASP, a plane-wave PAW code, using r²SCAN, a meta-GGA functional, with spin. DFT starts from a learned potential's guess (PET-MAD or PET-OMat) where that lies near the starting structure, and from the starting structure too where the guess goes far. A few collinear magnetic orders are tried wherever a moment survives, and the relaxation keeps the starting symmetry unless such an order lowers it. All this is at 0 K, for perfectly ordered crystals, without zero-point energy, spin–orbit coupling, a Hubbard U or long-range dispersion forces. VASP gives the energies, forces and stresses, and our own optimiser moves the atoms and the cell, with the stress corrected for the finite cutoff."}, "notes": ["Its times may leave out other runs that it had begun."], "structure": {"relaxed_in": null, "starting_structure": "a measured one from the Crystallography Open Database", "before_relaxation": {"space_group": "Pnma", "cell": {"a": 8.3, "b": 3.955, "c": 5.952}, "sites": [["Ce", "4c", 0.1794, 0.25, 0.113], ["Si", "4c", 0.0336, 0.25, 0.6205]]}}, "notes_on_the_results": {"notes": ["The electrons did not reach self-consistency."]}, "run_times": {"this_calculation": ["VASP, r²SCAN single point, 13 runs (8 atoms, light settings): from 2.7 min (120 k-points) to 2.1 h (120 k-points, spin-polarised) on 4 vCPUs (AMD EPYC), summing to 7.0 h.", "VASP, r²SCAN single point, 10 runs (spin-polarised): from 13 min (8 atoms, 240 k-points) to 4.6 h (16 atoms, 120 k-points) on 16 vCPUs (AMD EPYC), summing to 19 h.", "The learned potential PET-OMat, finite-difference Hessian to precondition DFT's relaxation, 5 runs: from 9 s to 12 s (both of those: 8 atoms) on 4 vCPUs, summing to 54 s.", "VASP, r²SCAN relaxation, 3 runs (spin-polarised): from 52 min (8 atoms, 240 k-points, 4 steps) to 88 min (16 atoms, 48 k-points, 6 steps) on 16 vCPUs (AMD EPYC), summing to 3.8 h.", "VASP, r²SCAN relaxation (16 atoms, 48 k-points, spin-polarised, 4 steps): 1.9 h on 32 vCPUs (Intel Xeon).", "VASP, r²SCAN relaxation, with its SCF unconverged, 3 runs (8 atoms, spin-polarised): from 66 min (108 k-points) to 1.9 h (240 k-points) on 16 vCPUs (AMD EPYC), summing to 4.1 h.", "VASP, check of an input that wasn't run, unfinished, 3 runs: 1 to 2 s each on 16 vCPUs, summing to 5 s.", "VASP, r²SCAN single point, with its SCF unconverged, 2 runs (8 atoms, 240 k-points, spin-polarised): 2.2 to 2.4 h each on 16 vCPUs (AMD EPYC).", "Together these used 594 vCPU-hours."]}}